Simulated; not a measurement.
{"molecule": "In(O)Me", "what": "The cross section and rate for the ionisation of methyloxoindium by electrons, with its polarisability, in the gas", "formula": "CH3InO", "ligands": {"Me": "methyl"}, "about": "Each species is calculated as one molecule in vacuum, in its lowest form found. Molecules are chosen to fill series, and some have never been made.", "series": ["The ions of M(O)Me, in the gas", "The ions of In(O)X, in the gas"], "method": {"structure": "The lowest form found of the neutral, a singlet, from starts that the learned potential OrbMol-v2 proposed. It was relaxed in ωB97X-D3(BJ), in PySCF.", "cross_section": "The binary-encounter-Bethe (BEB) model of Kim and Rudd (Phys. Rev. A 50, 3954), a formula with no fitted constant, on the binding and kinetic energies of Hartree–Fock orbitals from PySCF 2.15.1. Those are in def2-TZVP. The level with the largest share (100%) of the orbital that ωB97X-D3(BJ)'s ion lacks is moved to ωB97M-V's vertical ionisation energy, as is any that lies above that, and the others keep Hartree–Fock's energies, which are often too deep. The rates depend strongly on those levels, so they're rougher than the peak. It's the total over all the ions that a collision gives, but leaves out excitation followed by autoionisation. Orbitals of like energies are listed together. Atoms beyond Ne have that basis uncontracted, and SBKJC core potentials, after Huo and Kim (Chem. Phys. Lett. 319, 576). Ionisation from those cores is left out.", "on_G₀W₀'s_levels": "The same sum, on ωB97X-D3(BJ)'s orbitals in that basis, with their binding energies from PySCF's G₀W₀ (density-fitted, by analytic continuation), and with no level moved. Each estimates a band of the photoelectron spectrum, without spin–orbit coupling, though beyond about 20 eV a real band often breaks up into satellites. Levels that DFT puts deeper than 40 eV only keep DFT's energies, and are marked so. A level's make-up is Löwdin's, in the free atoms' orbitals.", "dipole_and_polarisability": "ωB97M-V without its VV10 term, in PySCF, with all electrons in x2c-TZVPPall and diffuse functions. The polarisability is the electronic part alone, from the dipole in small static fields."}, "checks_against_measurements": ["On 13 measured peak cross sections of main-group molecules (etchants, CO2 and halides of Si, Ga, Ge and Sn), BEB on Hartree–Fock's levels is off by a mean of 1.54 Å² (20.6%), and it misses the limits that were set beforehand (20% in values, 50% in their differences, and 85% of those with the right sign). Its mean signed error is -9.8%, and its largest is 3.71 Å². Its differences between related molecules are 38% off, and 10 of the 11 that are clearly not zero have the right sign. On those 13, BEB on G₀W₀'s levels is off by 22.7%, and misses the limits too. On 7 more (alcohols, oxides of nitrogen and C2H2), which are too few to judge, the two are off by 12.5% and 20.6%, or 16.1% and 19.5% with a rough value for SiMe4.", "The rates, and the cross sections away from the peak, aren't checked.", "On 240 measured photoelectron bands up to 20 eV, of 50 small closed-shell molecules with no metal (matched in order), G₀W₀ is off by a mean of 0.24 eV (1.6%) and at most 1.0 eV, which passes the limit of 3% that was set beforehand. On 58 measured first bands of closed shells, many with heavy atoms, G₀W₀ is off by a mean of 0.15 eV (1.3%) and at most 0.5 eV, which passes the limit of 3% that was set beforehand. Radicals' aren't checked.", "On 16 measured polarisabilities (of hydrides, halides, three metallocenes and OsO4), ωB97M-V is off by a mean of 0.31 Å³ (3.6%), which passes the limit of 6% that was set beforehand, as do its trends. It had no case like this one, so this counts as unchecked."], "vertical_ionisation_energy_eV": {"ωB97M-V": 8.66, "PBE0-D3(BJ)": 8.62, "r²SCAN-D4": 8.78, "B2GP-PLYP-D3(BJ)": 8.96, "CCSD(T)": 8.99}, "Hartree–Fock_orbitals_[binding_eV,kinetic_eV,electrons]": [[10.2, 55.1, 4, "moved to the ionisation energy"], [10.6, 50.7, 2], [13.5, 29.4, 2], [16.1, 26.4, 4], [25.6, 63.6, 2], [27.4, 82.7, 2], [28.2, 122.4, 8], [32.0, 82.3, 2], [97.6, 89.6, 6], [144.9, 59.7, 2], [306.3, 435.9, 2], [556.8, 794.8, 2]], "BEB_cross_section_Å²": {"10 eV": 0.347, "12 eV": 0.989, "15 eV": 2.02, "20 eV": 3.84, "30 eV": 6.28, "50 eV": 8.61, "70 eV": 9.22, "100 eV": 9.13, "200 eV": 7.57, "500 eV": 4.67, "1000 eV": 2.9}, "its_peak": {"eV": 80, "Å²": 9.27}, "BEB_rate_coefficient_for_Maxwellian_electrons_m³_per_s": {"kT = 2 eV": {"value": 4.7e-16, "with_the_methods'_highest_and_lowest_ionisation_energies": [3.9e-16, 4.8e-16]}, "kT = 3 eV": {"value": 2.9e-15, "with_the_methods'_highest_and_lowest_ionisation_energies": [2.6e-15, 3e-15]}, "kT = 5 eV": {"value": 1.5e-14, "with_the_methods'_highest_and_lowest_ionisation_energies": [1.4e-14, 1.5e-14]}, "kT = 10 eV": {"value": 6.8e-14, "with_the_methods'_highest_and_lowest_ionisation_energies": [6.5e-14, 6.9e-14]}}, "on_G₀W₀'s_levels": {"G₀W₀_levels_[binding_eV,kinetic_eV,electrons,make-up]": [[9.0, 55.8, 4, "87% O 2p"], [10.1, 53.1, 2, "65% O 2p, 21% C 2p"], [13.1, 30.1, 2, "45% C 2p, 36% In 5s"], [15.2, 27.1, 4, "59% C 2p, 37% H 1s"], [22.5, 78.3, 2, "39% In 4d, 22% C 2s"], [23.7, 66.9, 2, "29% C 2s, 24% In 4d"], [25.1, 121.0, 8, "100% In 4d"], [27.1, 84.4, 2, "55% O 2s, 33% In 4d"], [85.5, 89.9, 6, "100% In 4p", "DFT's"], [128.6, 60.5, 2, "99% In 4s", "DFT's"], [280.4, 435.5, 2, "99% C 1s", "DFT's"], [520.9, 794.0, 2, "100% O 1s", "DFT's"]], "BEB_cross_section_Å²": {"10 eV": 0.239, "12 eV": 0.898, "15 eV": 1.94, "20 eV": 3.89, "30 eV": 6.57, "50 eV": 9.07, "70 eV": 9.72, "100 eV": 9.64, "200 eV": 8.01, "500 eV": 4.94, "1000 eV": 3.07}, "its_peak": {"eV": 80, "Å²": 9.77}, "BEB_rate_coefficient_for_Maxwellian_electrons_m³_per_s": {"kT = 2 eV": 4.2e-16, "kT = 3 eV": 2.8e-15, "kT = 5 eV": 1.5e-14, "kT = 10 eV": 7e-14}, "agreement": "Its first level, at 8.98 eV, is 4% above ωB97M-V's vertical ionisation energy. Its peak is 5% above that on Hartree–Fock's levels, and its rate at kT = 3 eV is 5% below theirs."}, "in_ωB97M-V": {"dipole_moment_D": 6.2, "mean_polarisability_Å³": 7.91}, "atoms_in_ωB97X-D3(BJ)_Å": "In 0.000 0.000 0.000; O -0.686 -0.933 1.404; C 0.790 1.072 -1.613; H 0.246 0.823 -2.524; H 1.842 0.817 -1.744; H 0.702 2.142 -1.425", "run_times": ["ωB97X-D3(BJ) relaxations of a neutral species, with its vibrations, and its single points in four functionals and with spin–orbit coupling, and its ions at that structure, its Hartree–Fock orbitals and its dipole in small fields, in PySCF (6 atoms): 239 s on 4 vCPUs (AMD EPYC).", "ωB97X-D3(BJ) single points of a neutral and its cation, with the neutral's Hartree–Fock orbitals and G0W0 levels, in PySCF (6 atoms): 20 s on 4 vCPUs (AMD EPYC)."]}